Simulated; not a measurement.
{"formula": "La5AgSe8", "space_group": "I-4", "property": "large polarons", "method": {"name": "r²SCAN+rVV10, by Fröhlich's model and Feynman's solution of it, from the band masses, the Born charges and the vibrations at Γ, with the response to a field in r²SCAN", "program": "dft", "known_error": "In our tests on six simple semiconductors and halides, the electrons' coupling lay within 20% of the value that follows from measurements in five (listed by Devreese, arXiv:cond-mat/0004497) and was half of it in CuCl (whose measured phonon we took from memory), and holes, edges of d or f bands and compounds of Pb, Bi or Po weren't tested."}, "notes": ["Spin–orbit coupling is left out. Where an edge is made of the levels of Se, other than s levels, it can change that carrier's mass severalfold, and the other values change with the mass.", "Masses are in electron masses, at the polar phonons' energy from each band edge, and α is the Fröhlich coupling. The model leaves out short-range forces, which can trap a carrier whatever its α.", "Here k is in the reciprocal vectors of the cell that is given.", "The remaining notes are on the crystal's structure and ground state.", "r²SCAN+rVV10 puts Cu's and Ag's filled d levels too high, so such a compound's gap is typically 0.6 to 1.1 eV too narrow, and can close."], "caution": "Some of these results are doubtful; see the notes after them.", "structure": {"cell": {"a": 8.982, "c": 9.111}, "sites": [["Ag", "2a", 0, 0, 0], ["La", "2c", 0, 0.5, 0.25], ["La", "8g", 0.1303, 0.251, 0.6317], ["Se", "8g", 0.0684, 0.3176, 0.955], ["Se", "8g", 0.0777, 0.1806, 0.3138]], "relaxed_in": "r²SCAN+rVV10", "starting_structure": "a calculated one from the Materials Project"}, "values": {"electron_frohlich_coupling": null, "electron_polaron_binding_meV": null, "electron_polaron_mass_m_e": null, "hole_frohlich_coupling": null, "hole_polaron_binding_meV": null, "hole_polaron_mass_m_e": null, "mean_longitudinal_polar_phonon_meV": null}, "ground_state": {"method": "r²SCAN+rVV10", "program": "dft", "energy_above_hull_meV_per_atom": 16, "magnetic_order": "none"}, "notes_on_the_results": {"notes": ["A polar vibration is so soft that the coupling depends on small errors in the forces. The lowest polar one lies at 11 cm⁻¹, and its kinetic energy is 91% Ag. Adding (2.5 meV)² to the square of each vibration's energy changes the coupling by more than our limit of 8%.", "ε∞ is 8.55 and ε₀ is too large to be sure of, and 1/ε∞ − 1/ε₀, as a mean over directions, is 0.0822. The longitudinal polar modes that screen most lie between 2 and 26 meV. One mean stands for them only roughly. Of all this, only ε∞ counts as a value.", "Electrons, at Γ: the conductivity mass is 0.72, and α uses ⟨√m⟩² = 0.75. Summed over the polar modes, α is 2.40, and with a mean phonon of 15 meV the length √(ħ/2mω) is 18.4 Å. The polaron is bound by 37.4 meV, and its mass is 1.2. None of these numbers for the electrons counts as a value, since they rest on that soft vibration.", "Holes, at the zone-boundary point k = (0.5, 0.5, 0): the conductivity mass is 1.2, and α uses ⟨√m⟩² = 1.5. Summed over the polar modes, α is 3.57, and with a mean phonon of 15 meV the length √(ħ/2mω) is 13.1 Å. The polaron is bound by 54.6 meV, and its mass is 3.6. With the band's anisotropy, the coupling is taken to add to the polaron's mass as α = 4.38 would in a round band. By direction and band, the masses run from about 0.75 to 9.6 or more, so one mass stands for them only roughly. None of these numbers for the holes counts as a value, since they rest on that soft vibration.", "The lowest vibration at Γ, at 11 cm⁻¹, is too near zero to tell whether the crystal would distort."]}, "run_times": {"this_property": ["r²SCAN+rVV10 finite-difference Γ-point phonons with their ground state (14 atoms, 45 k-points): 4.2 min on 16 vCPUs (AMD EPYC).", "r²SCAN DFPT permittivity and Born charges with their ground state (14 atoms, 45 k-points, further k-points of its own for the field's response): 28 s on 16 vCPUs (AMD EPYC).", "r²SCAN+rVV10 single point with band energies, 2 runs (14 atoms, 3×3×3 k-mesh): 22 s (bands at 49 k-points) and 52 s (bands at 91 k-points) on 16 vCPUs (Intel Xeon).", "r²SCAN+rVV10 single point with band energies (14 atoms, 3×3×3 k-mesh, bands at 3 k-points): 14 s on 4 vCPUs (Intel Xeon).", "Together these used 96 vCPU-minutes."]}}